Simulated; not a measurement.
{"property": "adsorption energy", "adsorbate": "AlMe2Cl", "adsorbate_name": "chlorodimethylaluminium", "adsorbate_formula": "C2H6AlCl", "surface": "bare bixbyite Y₂O₃(111)", "series": ["Adsorption of the methylaluminium chlorides on bare bixbyite Y₂O₃(111), changing the number of Cl", "Adsorption of compounds of Al on bare bixbyite Y₂O₃(111), changing the ligands", "Adsorption of AlMe2Cl on bare oxides, changing the oxide", "Adsorption of AlMe2Cl on bixbyite Y₂O₃(111), changing how the surface is ended"], "definition": "The energy of the slab with one adsorbate, less those of the relaxed clean slab and the free adsorbate, so that a negative one means binding. It has no zero-point, thermal or spin–orbit term.", "method": "Plane-wave PAW DFT, with a dipole correction and Gaussian smearing of 0.01 eV, extrapolated to none. r²SCAN+rVV10 relaxed the slabs at a cutoff of 570 eV with the Γ point. rev-vdW-DF2, RPBE-D3, HSE06-D3 and ωB97M-V are self-consistent single points on those structures, at 510 eV (570 for ωB97M-V). D3 is the dftd3 library's, with zero damping for RPBE and Becke–Johnson damping for HSE06. The free adsorbate is in a box, at Γ, relaxed from a conformer that the learned potential OrbMol chose. The DFT code's cutoffs are the middle of a smooth edge, and its single points have its search for lower electronic states. The slab's runs have no spin, and that with the adsorbate was tested for a magnetic state.", "slab": "The slab was cut from the bulk crystal, with 3 trilayers, of which the lowest is held. Its back is bare and relaxed. Its cell has 72 O and 48 Y, and one adsorbate on one side, which is 0.52 per nm².", "search": "The learned potential PET-MAD with D3 and another learned potential proposed poses from 240 starts and 48 further moves. DFT took a few steps in 10 trials, and went on to relax 2. The search was for the whole molecule, and didn't look for its reactions, whose products may lie much lower. Starts were put in contact, so a barrier may lie between the gas and a structure here.", "known_errors": "Against 25 measured energies of small molecules on bare MgO, TiO₂ and ZnO, r²SCAN+rVV10 passed our check. It missed them by 0.12 eV on average (20% of their mean), always binding too strongly, and changes between like cases by 0.08 eV (23%). The other methods' errors in the energies were 9% in rev-vdW-DF2, 17% in RPBE-D3, 24% in HSE06-D3 and 19% in ωB97M-V. None of those adsorbates had Al or Cl, so this case counts as unchecked. In 76 adsorptions of molecules on silicon and, less often, its oxide and nitride, mostly weak ones, the mean differences from our values corrected to CCSD(T) were 8% (0.05 eV) for r²SCAN+rVV10, 10% for rev-vdW-DF2, 12% for ωB97M-V, 15% for RPBE-D3 and 17% for HSE06-D3. In 70 random cases, two searches that were at least as thorough as this one differed by over 0.05 eV in five (by up to 1.2 eV, or about 50%), and in a sixth only one of them found a minimum with the molecule whole. So a lower structure is missed in a few per cent or more. In 25 cases, 1.3 to 2 times the area moved the energy by 0.02 eV on average (1%), and 0.19 at most. In 27 cases on nine crystalline faces, a slab half as thick again moved it by 0.01 eV on average (1%) and 0.08 at most, but on rutile TiO₂(110) the thickness moved it by up to 0.3 eV (12%).", "notes": ["The energies count from a single molecule, but its vapour can be largely dimers or larger clusters, from which it would bind less strongly."], "doubts": ["Some of these results are doubtful; see the notes after them."], "adsorption_energy_eV": {"r²SCAN+rVV10": -3.6, "rev-vdW-DF2": -3.24, "RPBE-D3": -3.1, "HSE06-D3": -3.78, "ωB97M-V": -3.75}, "agreement": "The 5 functionals agree on the sign. They span 0.68 eV, or 19% of r²SCAN+rVV10's value.", "the_same_from_half_of_[AlMe2Cl]2_eV": {"r²SCAN+rVV10": -2.88, "rev-vdW-DF2": -2.6, "RPBE-D3": -2.52, "HSE06-D3": -3.07, "ωB97M-V": -3.06}, "in_r²SCAN+rVV10": {"geometry": {"about": "A bond here is a distance within 0.4 Å of the sum of two covalent radii, or 0.3 Å with H.", "binding": "Its Al is bonded to 1 O of the surface; its Cl is bonded to 2 Y of the surface.", "bonds_to_the_surface": {"adsorbate Al (which had bonds to 2 C and 1 Cl) to surface O (which had bonds to 3 Y)": {"ang": [1.77], "bond_index_ICOBI": [0.66]}, "adsorbate Cl (which had bonds to 1 Al) to surface Y (which had bonds to 5 O)": {"ang": [2.88, 3.05], "bond_index_ICOBI": [0.27, 0.23]}}, "height_of_its_lowest_Cl_over_the_outermost_O_ang": 1.04, "its_most_changed_bonds_free_and_adsorbed_ang": {"Al–Cl": [[2.112, 2.553]], "Al–C": [[1.937, 1.953], [1.937, 1.951]]}, "angles_free_and_adsorbed_deg": {"at its bonded Al": [[116.4, 116.5, 127.1], [98.3, 102.6, 125.5]]}, "largest_move_in_the_slab_but_for_H_ang": {"O": 0.2}, "shortest_distance_to_its_periodic_images_ang": 10.33}, "parts_of_the_energy_eV": {"straining_the_slab": 0.77, "straining_the_adsorbate": 1.49, "joining_the_two_in_those_shapes": -5.86}, "rVV10's_term_within_the_whole_eV": -0.36, "bader_charges_e": {"net_on_the_adsorbate's_atoms": -0.01, "at_its_closest_bonds_before_and_after": {"adsorbate Al (which had bonds to 2 C and 1 Cl)": [2.36, 2.42], "surface O (which had bonds to 3 Y)": [-1.44, -1.61], "adsorbate Cl (which had bonds to 1 Al)": [-0.85, -0.85], "surface Y (which had bonds to 5 O)": [2.18, 2.2]}}, "dipole_of_the_free_adsorbate_debye": 2.09, "shift_of_the_vacuum_level_on_adsorption_eV": 0.31, "other_relaxed_structures": [{"binding": "Its Cl is bonded to 1 Y of the surface; its Al is bonded to 1 O of the surface; 1 of its C is bonded to 1 Y of the surface.", "closest_bonds": ["adsorbate Cl (which had bonds to 1 Al) to surface Y (which had bonds to 5 O), 2.81 Å", "adsorbate Al (which had bonds to 2 C and 1 Cl) to surface O (which had bonds to 3 Y), 1.77 Å"], "energy_from_the_same_zero_eV": -3.47}], "structure": {"about": "In Å, from the slab's nearest atom, with z along the outward normal.", "cell_ang": [[14.966, 0.0, 0.0], [-7.483, 12.961, 0.0], [0.0, 0.0, 29.0]], "adsorbate": ["Al 0.13 0.66 1.64", "C 1.60 -0.14 2.64", "H 1.86 0.44 3.53", "H 2.52 -0.24 2.04", "H 1.35 -1.15 2.98", "C -1.54 1.32 2.41", "H -2.17 0.50 2.75", "H -2.13 1.91 1.70", "H -1.34 1.96 3.28", "Cl 1.30 2.81 0.91"], "nearest_atoms_of_the_slab": ["O 0.00 0.00 0.00", "O -2.06 3.03 -0.72", "Y 1.95 0.83 -1.08", "O 3.85 -0.17 -0.54", "Y -0.26 4.11 -1.36", "O -3.58 0.21 -0.54", "Y -1.67 1.00 -1.32", "O 0.32 2.05 -2.04", "O 1.67 5.22 -1.63", "O 3.42 2.25 -1.89", "Y 3.81 4.39 -1.19", "O 1.79 -3.17 -0.20", "Y 0.03 -2.15 -0.99"]}}, "orbital_levels_from_the_vacuum_eV": {"about": "A thin slab's edges differ from a thick crystal's, and may be those of either face. An empty level within 1.2 eV of the vacuum is left out.", "r²SCAN+rVV10": {"clean_slab_over_the_whole_zone": {"highest_filled": -5.7, "lowest_empty": -2.19}, "free_adsorbate": {"highest_filled": -6.88}, "with_the_adsorbate_on_the_mesh": {"highest_filled": -6.02, "lowest_empty": -2.47, "shares_of_those_on_the_adsorbate": [0.0, 0.01]}}, "HSE06": {"clean_slab_over_the_whole_zone": {"highest_filled": -6.37, "lowest_empty": -1.99}, "free_adsorbate": {"highest_filled": -7.51}, "with_the_adsorbate_on_the_mesh": {"highest_filled": -6.69, "lowest_empty": -2.27, "shares_of_those_on_the_adsorbate": [0.06, 0.01]}}}, "notes_on_the_results": {"doubts": ["It counts as whole, but has 1 Al–Cl bond stretched by over 18%, and so has gone part of the way to a reaction."]}, "runs_below": "They are those on the slab with its adsorbate, and any that ran out of memory. The references' had like inputs, and are left out with their warnings. The first steps were stopped after six on purpose, which the DFT code can call a failure.", "run_times": ["relaxations with a learned potential, and not DFT (130 atoms): 33 s on one shared H100.", "search for poses with the learned potential PET-MAD-S 1.6.0 and D3 (130 atoms): 1,613 s on 16 vCPUs (AMD EPYC).", "r²SCAN+rVV10 first steps from several poses in the DFT code, 3 runs (130 atoms): 368 to 747 s each on 8 vCPUs (AMD EPYC).", "r²SCAN+rVV10 relaxation (130 atoms): 70 s on 8 vCPUs (AMD EPYC).", "r²SCAN+rVV10 single point, 2 runs (130 atoms): 235 to 301 s each on 16 vCPUs (AMD EPYC).", "rev-vdW-DF2 and RPBE single points (130 atoms): 85 s on 8 vCPUs (AMD EPYC).", "HSE06 single point (130 atoms): 25 s on one H200.", "ωB97M-V single point (130 atoms): 48 s on one H200.", "run in the DFT code that needed more memory: 62 s on 8 vCPUs (AMD EPYC)."]}